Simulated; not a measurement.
{"formula": "SrRh2Sn4", "space_group": "Pnma", "property": "orbital make-up of the electronic states", "method": {"name": "r²SCAN, with Löwdin's projections of the states", "program": "our DFT code", "known_error": "In our tests on 61 crystals, our DFT code and VASP agreed within 0.05 eV on a centre and 1 point on a share nine times in ten, but another choice of orbitals often changes a share by 10 to 60% of itself, and typically moves a centre by 0.1 eV, or by 0.3 for an early metal's d and 0.7 for a metal's p."}, "notes": ["Our DFT code projects the states on free atoms' orbitals, made orthogonal by Löwdin's method, and our own script averages over energy, so counts and shares are approximate.", "A shell's centre is the mean energy of the middle 80% of its filled states, over all its element's atoms, and its marks are the means around their 10% and 90% points. Its count includes its share of the bonds, so a formally empty shell has one too.", "Energies are from the Fermi level, and states are counted down to −12 eV, or −17 for Sn 5s and Sn 5p. A shell may have gaps between its marks, so its centre is a mean and needn't be a level. Weight in a distant band can pull a mark far out, and the centre too.", "Densities of states are of both spins, and are converged to about 5%, except beside narrow peaks and in dips. Those at the Fermi level are averaged over about 0.1 eV, so beside a steep edge they take in its tail.", "The rest of the states lies in shells that aren't named, such as most elements' outer s, or in no orbital, as between the atoms. Most metals' empty p shells aren't projected on, so their neighbours' counts and shares take in part of that weight.", "The empty d shell of Sr is projected on for the shares, and not for the counts.", "The d shell of Sr is wide enough to take in part of the neighbours' states, so its weight at the Fermi level can be too high.", "These states are calculated without spin–orbit coupling, which would split Sn 5p."], "structure": {"cell": {"a": 18.706, "b": 4.509, "c": 7.245}, "sites": [["Sr", "4c", 0.1424, 0.25, 0.0032], ["Rh", "4c", 0.2131, 0.25, 0.5157], ["Rh", "4c", 0.4646, 0.25, 0.7563], ["Sn", "4c", 0.0678, 0.25, 0.4804], ["Sn", "4c", 0.3048, 0.25, 0.2215], ["Sn", "4c", 0.3178, 0.25, 0.8072], ["Sn", "4c", 0.469, 0.25, 0.3672]], "relaxed_in": "r²SCAN", "starting_structure": "a calculated one from the Alexandria database"}, "values": {"filled_shells": {"Rh 4d": {"electrons_per_atom": 8.5, "centre_eV": -2.43, "lower_mark_eV": -4.3, "upper_mark_eV": -1.1}, "Sn 5s": {"electrons_per_atom": 1.5, "centre_eV": -7.43, "lower_mark_eV": -9.6, "upper_mark_eV": -2.7}, "Sn 5p": {"electrons_per_atom": 2.7, "centre_eV": -3.04, "lower_mark_eV": -6.9, "upper_mark_eV": -0.7}}, "states_at_the_fermi_level_per_eV_per_atom": 0.31, "mean_states_per_eV_per_atom_in_ranges_from_the_fermi_level": {"−1.5 to 0 eV": 0.61, "−0.3 to 0 eV": 0.36, "0 to 0.3 eV": 0.3, "0 to 1.5 eV": 0.33}, "shares_at_the_fermi_level_percent": {"Sn 5p": 47, "Rh 4d": 30, "Sr 4d": 10, "Sn 5s": 8, "the rest": 6}, "states_at_the_fermi_level_per_eV_per_atom_of_its_element": {"Sr 4d": 0.22, "Rh 4d": 0.32, "Sn 5s": 0.042, "Sn 5p": 0.25}}, "ground_state": {"method": "r²SCAN", "program": "our DFT code", "energy_above_hull_meV_per_atom": 25, "magnetic_order": "none"}, "notes_on_the_results": {"notes": ["Within 1.5 eV of the Fermi level the density of states, per eV and atom and averaged over about 0.1 eV, is highest (0.82) at −1.10 eV. Within 1.5 eV of the Fermi level it is lowest (0.25) at +0.70 eV."]}, "run_times": {"this_property": ["Our DFT code, r²SCAN single point with density of states, 2 runs (28 atoms, 120 k-points, 540-point k-mesh for the density of states): 4.1 to 5.5 min each on 16 vCPUs (Intel Xeon).", "Of these, the runs added for the analysis of the shells (methods run: r²SCAN) used 87 vCPU-minutes.", "Of these, the runs added for the analysis of the Fermi level (methods run: r²SCAN) used 66 vCPU-minutes.", "A calculation may also rest on runs that weren't added for it."]}}